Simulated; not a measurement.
{"formula": "LaAuGe", "space_group": "P6_3mc", "property": "electron–phonon coupling and superconductivity", "method": {"name": "Harmonic phonons and their coupling to the electrons by linear response in r²SCAN, without spin–orbit coupling, and then the isotropic Eliashberg equations, with an assumed μ* of 0.13, the conventional value (arXiv:cond-mat/9604124), which we take at the phonons' root mean square energy", "program": "dft", "known_error": "In our tests on 39 superconductors it gave 0.3 to 5.5 times the measured transition temperature, and typically 1.3 times, on 20 its λ was typically 1.5 times the value inferred from experiment, and a few metals that hardly superconduct, or don't, got transitions of up to 12 K."}, "notes": ["The mesh of phonons stands for a supercell 13 Å wide. The electrons' smearing of 0.4 eV, with which the phonons were calculated, can hide a weak charge-density wave. For the sums over the Fermi surface, the phonons and their coupling were interpolated onto a much denser mesh.", "With an eighth of the points on the mesh for the Fermi surface, λ comes out within 1%. The full mesh's density of states is within 3% of the converged one. The phonons' own mesh wasn't refined. At q = (0.5, 0, 0) and q = (0.5, 0, 0.5) in the reciprocal axes of the cell that is given, where a distortion would double the primitive cell, the phonons are merely interpolated, so an instability there could be missed.", "Spin–orbit coupling is left out, which may matter with Au.", "A transition temperature of zero means that none was found down to 0.1 K."], "structure": {"cell": {"a": 4.484, "c": 8.246}, "sites": [["La", "2a", 0, 0, 0], ["Au", "2b", "1/3", "2/3", 0.2392], ["Ge", "2b", "1/3", "2/3", 0.7705]], "relaxed_in": "r²SCAN", "starting_structure": "a measured one from the Crystallography Open Database"}, "values": {"electron_phonon_coupling_lambda": 0.25, "lambda_by_the_element_that_moves": {"La": 0.08, "Au": 0.09, "Ge": 0.07}, "three_lowest_branches_share_of_lambda_percent": 27, "most_strongly_coupled_share_of_the_zone_that_gives_half_of_lambda_percent": 10, "superconducting_temperature_K": 0.0, "superconducting_temperature_at_other_mu_star_K": {"0.10": 0, "0.16": 0}, "superconducting_temperature_anisotropic_K": 0.0, "sommerfeld_coefficient_with_phonon_enhancement_mJ_per_K2_per_mol_of_formula_units": 1.8, "states_of_both_spins_at_fermi_level_per_eV_per_atom": 0.2, "plasma_energy_eV": 1.5, "root_mean_square_fermi_speed_1e6_m_per_s": 0.32, "coupling_weighted_logarithmic_mean_phonon_energy_meV": 9.1, "coupling_weighted_root_mean_square_phonon_energy_meV": 12, "lambda_times_mean_square_phonon_energy_meV2": 36, "phonon_energy_below_which_half_of_lambda_lies_meV": 9.3, "highest_phonon_energy_meV": 26}, "ground_state": {"method": "r²SCAN", "program": "dft", "energy_above_hull_meV_per_atom": 0, "magnetic_order": "none"}, "run_times": {"this_property": ["r²SCAN single point, 2 runs (6 atoms): 6 s (75 k-points) and 17 s (726 k-points) on 4 vCPUs (AMD EPYC).", "r²SCAN relaxation (6 atoms, 405 k-points, 6 steps): 21 s on 4 vCPUs (AMD EPYC).", "r²SCAN DFPT electron–phonon coupling with its ground state, Boltzmann resistivity and Eliashberg equations (6 atoms, 144 k-points, 18-point q-mesh, 3,888-point fine k- and q-mesh): 15 min on 16 vCPUs (AMD EPYC).", "Together these used 4.0 vCPU-hours."]}}